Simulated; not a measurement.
{"formula": "Ca2Ni4IrSb3", "space_group": "P-4m2", "property": "Bader charges", "method": {"name": "r²SCAN, with Bader's analysis of the density", "program": "our DFT code", "known_error": "In our tests on over 100 crystals, our DFT code's and VASP's mean charges of an element differed by 0.01 e in the median, and by about 0.3 e at most, in perchlorates, where our DFT code's match a calculation with all the electrons."}, "notes": ["Sites are numbered by element in the order of the structure's list, and are given only where an element's atoms differ by 0.05 e or more.", "A Bader charge is not an oxidation state: in a salt it's usually smaller, and in an alloy it also counts how the atoms share the space.", "Our own script averages the atoms' charges, and gives any maximum of the density on a bond between two like atoms of a non-metal or metalloid to those atoms.", "Electrons between the atoms, as in an electride, count as an atom's unless the density has a maximum there.", "The values leave out spin–orbit coupling.", "The remaining notes are on the crystal's structure and ground state.", "The magnetic orders were compared without spin–orbit coupling, which is strong on Ir, and can change which is lowest."], "caution": "The crystal's structure or ground state is in some doubt; see the notes after the results.", "structure": {"cell": {"a": 4.22, "c": 10.377}, "sites": [["Ca", "2g", 0, 0.5, 0.2525], ["Ni", "1a", 0, 0, 0], ["Ni", "1b", 0.5, 0.5, 0], ["Ni", "2g", 0, 0.5, 0.6279], ["Ir", "1c", 0.5, 0.5, 0.5], ["Sb", "1d", 0, 0, 0.5], ["Sb", "2g", 0, 0.5, 0.8683]], "relaxed_in": "r²SCAN", "starting_structure": "a calculated one from the Alexandria database"}, "values": {"mean_charges_e": {"Ca": 1.42, "Ni": -0.29, "Ir": -0.88, "Sb": -0.27}, "charges_of_unlike_sites_e": {"Ni1": -0.26, "Ni2": -0.26, "Ni3": -0.32, "Sb1": 0.06, "Sb2": -0.43}, "mean_basin_volumes_Å3": {"Ca": 13.5, "Ni": 15.2, "Ir": 23.3, "Sb": 24.6}}, "ground_state": {"method": "r²SCAN", "program": "our DFT code", "energy_above_hull_meV_per_atom": 80, "magnetic_order": "ferromagnetic", "kind_of_order_is_decided_in_this_method": false}, "notes_on_the_results": {"notes": ["The remaining notes are on the crystal's structure and ground state.", "The magnetic order is undecided, since the lowest states are too close to rank with confidence. DFT often gives a metal weak moments that the real one lacks, so this one's may not be real."]}, "run_times": {"this_property": ["Our DFT code, r²SCAN single point with Bader charges (10 atoms, 576 k-points, spin-polarised): 81 s on 16 vCPUs (Intel Xeon)."]}}